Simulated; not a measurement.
{"formula": "LiEuGe2", "space_group": "Pnma", "property": "magnetic ground state among collinear orders", "method": {"name": "r²SCAN", "program": "dft", "known_error": "On compounds whose moments are Eu's in our tests, it told rightly whether a magnet has a net moment or is an antiferromagnet in 40 of 65, gave a net moment to 25 of the 51 antiferromagnets, and gave moments to all 6 that have no magnetic order. Its competing phases and elements may have used one too. Put on one zero, their energies agreed within 0.13 meV per atom in nine of ten, but about one magnetic run in fifty ended in another state."}, "notes": ["The moments are spins alone, and a site's is that within a sphere whose radius is about 0.4 of its atom's shortest bond.", "r²SCAN puts Eu's filled 4f levels too high, which narrows the gap of a compound of divalent Eu or closes it, and its volume can be 5% too small.", "r²SCAN can choose the wrong magnetic order in a metal."], "caution": "Some of these results are doubtful; see the notes after them.", "structure": {"cell": {"a": 8.027, "b": 3.959, "c": 10.832}, "sites": [["Li", "4c", 0.0059, 0.25, 0.1103], ["Eu", "4c", 0.3659, 0.25, 0.8657], ["Ge", "4c", 0.2736, 0.25, 0.5661], ["Ge", "4c", 0.3376, 0.25, 0.1794]], "relaxed_in": "r²SCAN", "starting_structure": "a measured one from the Crystallography Open Database"}, "values": {"magnetic_order": "antiferromagnetic", "kind_of_order_is_decided_in_this_method": true, "net_moment_μB_per_formula_unit": 0.0, "site_moments_μB": {"Eu": [6.76, -6.76]}, "list_of_orders": [{"order": "the ground state's order (spins opposed in all of the Eu–Eu pairs at 3.96 Å, half at 4.12 Å and all at 4.73 Å)", "energy_meV_per_magnetic_atom": -13.8}, {"order": "spins opposed in all of the Eu–Eu pairs at 3.96 Å, half at 4.12 Å and half at 4.73 Å", "energy_meV_per_magnetic_atom": -12.9}, {"order": "spins opposed in none of the Eu–Eu pairs at 3.96 Å, none at 4.12 Å and all at 4.73 Å", "energy_meV_per_magnetic_atom": -12.8}, {"order": "spins opposed in all of the Eu–Eu pairs at 3.96 Å, half at 4.12 Å and none at 4.73 Å", "energy_meV_per_magnetic_atom": -12.5}, {"order": "parallel spins", "energy_meV_per_magnetic_atom": 0}]}, "ground_state": {"method": "r²SCAN", "program": "dft", "energy_above_hull_meV_per_atom": 0}, "notes_on_the_results": {"notes": ["By their coarse meshes of k-points, the list's energies can be several meV off.", "Spins are opposed in all of the Eu–Eu pairs at 3.96 Å and in half at 4.12 Å. The spins form alternating (210) layers, 2.8 Å apart.", "This is the lowest state found from ten collinear starts. The list's distances and energies, per Eu, are from rougher runs with fewer k-points, on the structure relaxed from parallel spins. With the full k-points, and relaxed only where that promised a gain, this state lies 13.9 meV per Eu below parallel spins. Relaxing this order promised next to no gain, so its structure is the one to which the parallel start relaxed. The list leaves out further states, from −10.2 up.", "By our own fit to the orders' energies, the couplings compete. So a non-collinear order, which this search leaves out, may be lower."]}}